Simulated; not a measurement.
{"formula": "Li7N2Cl", "space_group": "R-3m", "property": "electric field gradients and quadrupole couplings", "method": {"name": "r²SCAN", "program": "dft", "known_error": "In our tests on 74 crystals, 83 quadrupole couplings of various elements lay typically 10% from the measured ones, and within 25% four times in five, though small ones can be far off."}, "notes": ["The gradients are for atoms at rest. Vzz is the tensor's principal value of largest size. A coupling is the size of eQVzz/h, for the isotope's tabulated quadrupole moment Q (Stone, IAEA, INDC(NDS)-0833, 2021). A site's number counts its element's sites in the structure's order.", "The remaining notes are on the crystal's structure and ground state.", "The gap in r²SCAN is typically 20 to 30% too narrow, by our tests."], "structure": {"cell": {"a": 3.615, "c": 31.325}, "sites": [["Li", "3a", 0, 0, 0], ["Li", "6c", 0, 0, 0.1224], ["Li", "6c", 0, 0, 0.2778], ["Li", "6c", 0, 0, 0.4], ["N", "6c", 0, 0, 0.0615], ["Cl", "3b", 0, 0, 0.5]], "relaxed_in": "r²SCAN", "starting_structure": "a calculated one from the Alexandria database"}, "values": {"sites": {"Li1": {"Vzz_1e21_V_per_m2": -0.75, "asymmetry": 0.0, "isotope": "7Li", "quadrupole_coupling_size_MHz": 0.73, "highest_NQR_line_MHz": 0.365}, "Li2": {"Vzz_1e21_V_per_m2": -0.42, "asymmetry": 0.0, "isotope": "7Li", "quadrupole_coupling_size_MHz": 0.403, "highest_NQR_line_MHz": 0.202}, "Li3": {"Vzz_1e21_V_per_m2": 0.38, "asymmetry": 0.0, "isotope": "7Li", "quadrupole_coupling_size_MHz": 0.364, "highest_NQR_line_MHz": 0.182}, "Li4": {"Vzz_1e21_V_per_m2": 0.38, "asymmetry": 0.0, "isotope": "7Li", "quadrupole_coupling_size_MHz": 0.363, "highest_NQR_line_MHz": 0.181}, "N": {"Vzz_1e21_V_per_m2": 0.76, "asymmetry": 0.0, "isotope": "14N", "quadrupole_coupling_size_MHz": 0.377, "highest_NQR_line_MHz": 0.283}, "Cl": {"Vzz_1e21_V_per_m2": 0.88, "asymmetry": 0.0, "Vzz_axis": "along c", "isotope": "35Cl", "quadrupole_coupling_size_MHz": 1.74, "highest_NQR_line_MHz": 0.872}}}, "ground_state": {"method": "r²SCAN", "program": "dft", "energy_above_hull_meV_per_atom": 1, "magnetic_order": "none"}, "notes_on_the_results": {"notes": ["By Löwdin's projections, Cl's p orbital along the axis of Vzz holds 1.90 electrons, and the two across it 1.92 each on average. These counts move charge from anions to cations, so they compare only between sites with like neighbours, and to about 0.03 electron. In our tests an imbalance of under 0.2 electron followed the gradient poorly."]}, "run_times": {"this_property": ["r²SCAN single point with electric field gradients (10 atoms, 432 k-points): 7 s on 4 vCPUs (Intel Xeon).", "r²SCAN single point (10 atoms, 432 k-points): 11 s on 4 vCPUs (Intel Xeon).", "Together these used 72 vCPU-seconds."]}}